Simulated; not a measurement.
{"formula": "In0.933Y0.067N", "space_group": "P6_3mc", "property": "random alloy", "of": {"alloy": "In1-xYxN", "x": 0.067}, "method": {"name": "r²SCAN on a special quasirandom cell of 120 atoms, at 0 K and without the entropy of mixing; the gap is HSE06's without spin–orbit coupling, self-consistent on one k-point, plus what a dense mesh adds in the end members, and with degenerate band edges averaged", "program": "The DFT code, and icet 4.0 for the arrangement", "known_error": "In our tests on 14 alloys of tetrahedral semiconductors, the gap (with spin–orbit coupling, where that was calculated) was on average 0.2 eV narrower than the measured one (mostly at low temperature)."}, "notes": ["In our tests two codes' mixing energies differed by up to 1.3 meV per atom, which here would be 0.04 eV in the interaction parameter.", "The cell holds only 4 Y atoms, so it is a rough stand-in for a random alloy.", "The distances are means over each shared site's 4 nearest atoms."], "structure": {"cell": {"a": 3.566, "c": 5.722}, "sites": [[{"In": 0.933, "Y": 0.067}, "2b", "1/3", "2/3", 0], ["N", "2b", "1/3", "2/3", 0.3807]], "relaxed_in": "r²SCAN", "starting_structure": "one between the relaxed InN and YN, both begun in the structure of InN, which is a measured one from the Crystallography Open Database"}, "values": {"band_gap_eV": 0.95, "band_gap_with_spin_orbit_eV": 0.95, "gap_type": "direct", "valence_top_at": "Γ", "conduction_bottom_at": "Γ", "bowing_at_this_x_eV": null, "end_members_gaps_in_this_structure_eV": {"InN": 0.67}, "mixing_energy_meV_per_atom": 13.4, "interaction_parameter_eV_per_shared_site": 0.43, "formation_energy_eV_per_atom": -0.204, "density_g_per_cm3": 6.7, "volume_Å3_per_atom": 15.75, "volume_above_vegards_law_percent": 0.2, "mean_nearest_neighbour_distances_Å": {"In–N": 2.17, "Y–N": 2.24}}, "ground_state": {"method": "r²SCAN", "program": "dft", "energy_above_hull_meV_per_atom": 20}, "notes_on_the_results": {"notes": ["The bowing has no value, since the end members' structures differ too much. Taken as they stand, the gaps would give −2.17 eV.", "That figure is of the gap at Γ, which is 0.67 eV in InN and 2.82 in YN.", "In the form that it relaxes to, YN has a gap of 1.69 eV.", "YN relaxes far from this structure, into space group P6_3/mmc, and the mixing energy and Vegard's law are taken from that form.", "Among measured and predicted phases the hull is of InN (P6_3mc) and YN (Fm-3m), and lies 7 meV per atom below those end members.", "The structure is the supercell's average, in InN's symmetry, and the atoms lie up to 0.12 Å from its sites. A learned potential took the relaxation's first steps, and DFT finished it.", "The formation energy is relative to tetragonal In, hcp Y (ferromagnetic in r²SCAN, unlike the real metal; the moments lower that metal by about 40 meV per Y atom) and N₂ molecules."]}, "run_times": {"this_property": ["r²SCAN single point, 4 runs (4 atoms): from 3 s (600 k-points, light settings) to 9 s (240 k-points) on 4 vCPUs (AMD EPYC), summing to 21 s.", "r²SCAN relaxation (4 atoms, 847 k-points, 5 steps): 7 s on 4 vCPUs (AMD EPYC).", "r²SCAN relaxation (4 atoms, 4,332 k-points, 3 steps): 8 s on 16 vCPUs (AMD EPYC).", "r²SCAN single point with band energies, 2 runs (4 atoms, 847 k-points): 3 s (bands at 3 k-points) and 6 s (bands at 300 k-points) on 4 vCPUs (AMD EPYC).", "The learned potential PET-MAD, first guess at the structure, which DFT may not use (4 atoms): 14 s on 4 vCPUs (AMD EPYC).", "r²SCAN single point, 3 runs (4 atoms): from 7 s (180 k-points, spin-polarised) to 9 s (108 k-points, spin-polarised) on 4 vCPUs (AMD EPYC), summing to 24 s.", "r²SCAN relaxation, 5 runs (4 atoms): from 5 s (100 k-points, 2 steps) to 10 s (75 k-points, 11 steps) on 4 vCPUs (AMD EPYC), summing to 37 s.", "r²SCAN relaxation (120 atoms, 2×2×2 k-mesh, 4 steps): 82 s on 16 vCPUs (AMD EPYC).", "r²SCAN single point with band energies, 5 runs (4 atoms): from 4 s (180 k-points, bands at 8 k-points) to 7 s (180 k-points, bands at 89 k-points) on 4 vCPUs (AMD EPYC), summing to 24 s.", "r²SCAN single point with band energies (120 atoms, 1 k-point, bands at 1 k-point): 20 s on 16 vCPUs (AMD EPYC).", "The learned potential PET-MAD, relaxations of the shaken end members, with the choice of their supercell (120 atoms): 86 s on 4 vCPUs (AMD EPYC).", "HSE06 single point with band energies, 4 runs (4 atoms, bands at 2 k-points): from 9 s (30 k-points) to 15 s (320 k-points) on 16 vCPUs (AMD EPYC), summing to 47 s.", "icet and the learned potential PET-MAD, search for a special quasirandom structure, and its relaxation to start DFT from (120 atoms): 33 s on 4 vCPUs (Intel Xeon).", "r²SCAN+SOC single point with band energies, 2 runs (4 atoms, 30 k-points, bands at 2 k-points): 7 s each on 4 vCPUs (AMD EPYC).", "HSE06 single point with unfolded bands (120 atoms, 1 k-point, bands at 1 k-point): 24 min on 16 vCPUs (AMD EPYC).", "Together these used 7.3 vCPU-hours.", "Its runs, timed or not, include those on its pure end members."]}}